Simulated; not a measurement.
{"formula": "Ba3Ti2O7", "space_group": "Fmm2", "property": "band gap", "method": {"name": "HSE06, without phonons or spin–orbit coupling, but for the values that name the coupling", "program": "dft", "known_error": "In our tests on 25 oxides of early transition metals to which it gave 2 to 4 eV, HSE06 missed the measured gap, mostly an edge of absorption, by 0.4 eV on average, and was usually too wide."}, "notes": ["Coordinates of k are in the reciprocal axes of the conventional cell."], "structure": {"cell": {"a": 5.697, "b": 21.234, "c": 5.714}, "sites": [["Ba", "4a", 0, 0, 0], ["Ba", "8c", 0, 0.1835, 0.0013], ["Ti", "8c", 0, 0.0949, 0.4881], ["O", "4a", 0, 0, 0.515], ["O", "8c", 0, 0.1861, 0.5145], ["O", "16e", 0.2449, 0.0945, 0.266]], "relaxed_in": "r²SCAN", "starting_structure": "a calculated one from the Materials Project"}, "values": {"band_gap_eV": 3.88, "gap_type": "indirect", "valence_top_at": "zone-boundary point k = (0, 0, 1)", "conduction_bottom_at": "zone-boundary point k = (0, 1, 0)", "least_direct_gap_eV": 4.04, "least_direct_gap_at": "zone-boundary point k = (0, 1, 0)", "band_gap_with_spin_orbit_eV": 3.88}, "ground_state": {"method": "r²SCAN", "program": "dft", "energy_above_hull_meV_per_atom": 5, "band_gap_eV": 2.77, "magnetic_order": "none"}, "notes_on_the_results": {"notes": ["Spin–orbit coupling doesn't change the gap in r²SCAN on this structure, and so is taken not to change HSE06's."]}, "run_times": {"this_property": ["HSE06 single point with band energies (12 atoms, 64 k-points, bands at 2 k-points): 14 min on 16 vCPUs (AMD EPYC).", "r²SCAN+SOC single point with band energies (12 atoms, 64 k-points, with a search for the band edges): 2.0 min on 16 vCPUs (AMD EPYC).", "Together these used 4.2 vCPU-hours.", "Of these, the runs added for a study of the band edges with spin–orbit coupling used 33 vCPU-minutes."]}}